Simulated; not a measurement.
{"formula": "Cu3Au", "space_group": "Pm-3m", "property": "the elastic constants, and the bulk, shear and Young's moduli", "method": {"name": "small strains, starting from the crystal as relaxed in BLYP", "program": "our DFT code", "run_in": "BLYP", "as_run": ["Our DFT code strained the relaxed crystal, in BLYP."], "in_general": "The cell is strained slightly along each independent direction, its atoms are relaxed, and the elastic constants are read from the stresses, in the ground state's own method and magnetic order. The moduli are Hill's means for a dense polycrystal at 0 K. They say how a perfect crystal gives at first, and nothing of when it yields or breaks. Our DFT code, VASP or ABINIT gives the forces and stresses, and our own scripts fit the constants to them. Outside our DFT code they also relax the atoms, and they correct VASP's stress for its cutoff.", "caveats": ["It also exists as a random alloy. This is the ordered form, which has the same cubic axes."]}, "notes": ["Our DFT code strained the relaxed crystal, in BLYP."], "structure": {"cell": {"a": 3.864}, "sites": [["Cu", "3c", 0, 0.5, 0.5], ["Au", "1a", 0, 0, 0]], "relaxed_in": "BLYP", "starting_structure": "a measured one from the Crystallography Open Database"}, "values": {"bulk_modulus_in_GPa": 113, "shear_modulus_in_GPa": 29, "Young's_modulus_in_GPa": 81}, "notes_on_the_results": {"notes": ["Elastic constants in GPa (atoms relaxed under strains of about 2%): C₁₁ = 138, C₁₂ = 100, C₄₄ = 39.4.", "A polycrystal, by Hill's mean: bulk modulus 113 GPa, shear modulus 29.3 GPa, Young's modulus 80.9 GPa, Poisson's ratio 0.38."]}, "run_times": {"this_calculation": ["Our DFT code, BLYP relaxation in a fixed cell for the elastic constants, 2 runs (4 atoms, 19×19×19 k-mesh, 1 step): 9 to 10 s each on 16 vCPUs (AMD EPYC)."]}}